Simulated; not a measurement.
{"formula": "Cu2ZnGeS4", "space_group": "I-42m", "property": "point defect", "of": {"defect": "Cu vacancy"}, "method": {"name": "HSE06 supercell at one k-point, with the atoms held where r²SCAN left them after a search in PBEsol, and corrected for its size", "program": "VASP 6.6.1, with our DFT code for the band gap and the permittivities, and pydefect 0.10.1 for the correction", "known_error": "This sort of defect wasn't checked systematically, but donors' levels deeper than 0.1 eV were 0.3 eV from measured ones on average, and anion vacancies' 0.5 eV."}, "notes": ["Charges from +1 to −1 were calculated, in a supercell of 48 atoms whose images lie 9.9 Å apart. There, at one mean-value k-point, away from Γ, VASP relaxed six defect structures with PBEsol, and then, with r²SCAN, the best at each charge that the defect held. A relaxation stops, often at its first step in the second functional, once it is predicted to gain under 4 meV more in the first or 8 meV in the second, and that gain is counted. One that runs out of steps may have up to 50 meV left. The size correction (after Kumagai and Oba) uses a static permittivity of 10.0 to 10.7 by axis.", "A shallow level's depth isn't the hybrid's own, since the model takes its mass and permittivity from the study in r²SCAN.", "The remaining notes are on the crystal's structure and ground state.", "r²SCAN puts Cu's and Ag's filled d levels too high, so such a compound's gap is typically 0.6 to 1.1 eV too narrow, and can close."], "caution": "Some of these results are doubtful; see the notes after them.", "structure": {"cell": {"a": 5.28, "c": 10.626}, "sites": [["Cu", "4d", 0, 0.5, 0.25], ["Zn", "2a", 0, 0, 0], ["Ge", "2b", 0, 0, 0.5], ["S", "8i", 0.2422, 0.2422, 0.373]], "relaxed_in": "r²SCAN", "starting_structure": "a calculated one from the Materials Project"}, "values": {"host_band_gap_eV": 1.64, "stable_charges": [0, -1], "transition_levels": [{"charges": "0/-1", "above_valence_band_eV": 0.09, "below_conduction_band_eV": 1.55, "kind": "shallow acceptor"}]}, "ground_state": {"method": "r²SCAN", "program": "our DFT code", "energy_above_hull_meV_per_atom": 0, "magnetic_order": "none"}, "notes_on_the_results": {"notes": ["VASP then ran HSE06 on two of the defect's structures and on the perfect cell, with the atoms held. Those are the states that were stable in r²SCAN or might become so, and the hybrid hasn't tested any other charge. The valence-band top is the perfect cell's highest level, moved by r²SCAN's step from its k-point to the true top, and the gap of 1.6 eV is HSE06's by our DFT code.", "As the Fermi level rises through the gap, the defect's charge goes from 0 to −1. (0/−1) is shallow: no deeper state of its hole was found, and a hydrogen-like model with a calculated band mass of 0.7 free-electron masses binds it by roughly 0.087 eV. No positive state was found to be stable in the gap.", "Counting from the valence-band top, the study from r²SCAN's energies, in the same gap, has (0/−1) shallow, about 0.087 eV from the valence-band top by a hydrogen-like model.", "At a charge of −1, its 4 nearest S (at first 2.28 Å away) move about 0.1 Å inwards.", "In HSE06 some of the charge is in a band at a charge of 0, so that state is left out.", "These further numbers aren't settled. A state at a charge of 0 isn't counted, since some of the charge is in a band. If it is counted, then by HSE06's own states, at 0 and −1, (0/−1) lies 0.01 eV above the valence-band top. The energy of so spread a hole depends on the cell. At its one k-point, the perfect crystal's highest filled level lies 0.30 eV below the valence-band top, and the hole gains up to 0.15 eV by exchange with itself.", "Another form of this crystal is 5 meV per atom lower, so this one may be unstable to a distortion that this supercell can't hold."]}, "run_times": {"this_property": ["Our DFT code, r²SCAN single point (8 atoms, 75 k-points): 4 s on 4 vCPUs (AMD EPYC).", "Our DFT code, HSE06 single point with band energies (8 atoms, 5×5×5 k-mesh, bands at 1 k-point): 28 s on 16 vCPUs (AMD EPYC).", "Our DFT code, r²SCAN single point with band energies (8 atoms, 147 k-points, bands at 4 k-points): 6 s on 4 vCPUs (AMD EPYC).", "Our DFT code, r²SCAN DFPT Γ-point phonons, permittivity and Born charges with their ground state (8 atoms, 245 k-points, 2,400-point non-uniform k-mesh for the field's response in a reduced basis): 9.8 min on 16 vCPUs (AMD EPYC).", "pydefect, finite-size charge corrections, 6 runs: 2 to 3 s each on 4 vCPUs, summing to 14 s.", "Its runs, timed or not, include those on the perfect crystal, and the semilocal search for the defect's structures."]}}